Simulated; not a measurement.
{"formula": "Ba4CeTh3As8", "space_group": "R-3m", "property": "orbital make-up of the electronic states", "method": {"name": "r²SCAN+rVV10, with Löwdin's projections of the states", "program": "our DFT code", "known_error": "In our tests on 61 crystals, our DFT code and VASP agreed within 0.05 eV on a centre and 1 point on a share nine times in ten, but another choice of orbitals often changes a share by 10 to 60% of itself, and typically moves a centre by 0.1 eV, or by 0.3 for an early metal's d and 0.7 for a metal's p."}, "notes": ["Our DFT code projects the states on free atoms' orbitals, made orthogonal by Löwdin's method, and our own script averages over energy, so counts and shares are approximate.", "A shell's centre is the mean energy of the middle 80% of its filled states, over all its element's atoms, and its marks are the means around their 10% and 90% points. Its count includes its share of the bonds, so a formally empty shell has one too.", "Energies are from the valence-band top, and states are counted down to −12 eV, or −17 for Ba 5p, Ce 5d, Th 6d, As 4s and As 4p. A shell may have gaps between its marks, so its centre is a mean and needn't be a level. Weight in a distant band can pull a mark far out, and the centre too.", "The shares of the highest filled and the lowest empty state are means over any states that are degenerate with them. Those within 0.3 eV can differ, since a flatter band nearby can outweigh that state.", "In reality the 5f states of Th are much changed by spin–orbit coupling and by correlation, which are left out, so their figures are only a rough guide.", "The rest of the states lies in shells that aren't named, such as most elements' outer s, or in no orbital, as between the atoms. Most metals' empty p shells aren't projected on, so their neighbours' counts and shares take in part of that weight.", "The empty d shell of Ba is projected on for the shares, and not for the counts.", "The d shells of Ba, Ce and Th are wide enough to take in part of the neighbours' states, so their weight in the filled states can be too high.", "The f shell of Th is empty in the free atom, so its count is mixed in from other states, and its weight in the filled states depends much on the projection.", "The remaining notes are on the crystal's structure and ground state.", "r²SCAN leaves the 4f electron of trivalent Ce at the Fermi level, which can make an insulator a metal. A partly filled 4f shell has several states in r²SCAN, and a calculation can end in one that is up to 0.1 eV per atom above the lowest.", "With spin–orbit coupling a gap in r²SCAN+rVV10 is usually too narrow, so it needn't be nearer the real one than the gap without."], "caution": "The crystal's structure or ground state is in some doubt; see the notes after the results.", "values": {"filled_shells": {"Ba 5p": {"electrons_per_atom": 6.0, "centre_eV": -12.75, "lower_mark_eV": -13.0, "upper_mark_eV": -12.0}, "Ce 5d": {"electrons_per_atom": 2.2, "centre_eV": null, "lower_mark_eV": null, "upper_mark_eV": -0.7}, "Ce 4f": {"electrons_per_atom": 1.0, "centre_eV": -0.52, "lower_mark_eV": -1.3, "upper_mark_eV": -0.2}, "Th 6d": {"electrons_per_atom": 2.4, "centre_eV": null, "lower_mark_eV": null, "upper_mark_eV": -0.8}, "Th 5f": {"electrons_per_atom": 0.5, "centre_eV": -0.76, "lower_mark_eV": -3.8, "upper_mark_eV": -0.3}, "As 4s": {"electrons_per_atom": 1.6, "centre_eV": -9.2, "lower_mark_eV": -9.9, "upper_mark_eV": -8.6}, "As 4p": {"electrons_per_atom": 4.2, "centre_eV": -1.24, "lower_mark_eV": -2.4, "upper_mark_eV": -0.4}}, "shares_within_0.3_eV_of_the_valence_band_top_percent": {"As 4p": 66, "Th 5f": 11, "Ce 4f": 9, "Ba 5d": 7, "Th 6d": 3, "Ce 5d": 1, "the rest": 3}, "shares_within_0.3_eV_of_the_conduction_band_bottom_percent": {"Ce 4f": 88, "Ba 5d": 4, "Th 6d": 3, "As 4p": 2, "Th 5f": 1, "Ce 5d": 1, "the rest": 1}, "shares_of_the_highest_filled_state_percent": {"As 4p": 65, "Th 5f": 17, "Ce 4f": 16, "the rest": 2}, "shares_of_the_lowest_empty_state_percent": {"Ba 5d": 50, "Th 6d": 36, "Ce 5d": 9, "As 4p": 2, "the rest": 3}}, "structure": {"cell": {"a": 8.803, "c": 22.475}, "sites": [["Ba", "3a", 0, 0, 0], ["Ba", "9e", 0.5, 0, 0], ["Ce", "3b", 0, 0, 0.5], ["Th", "9d", 0.5, 0, 0.5], ["As", "6c", 0, 0, 0.2381], ["As", "18h", 0.1652, 0.8348, 0.5704]], "relaxed_in": "r²SCAN+rVV10", "starting_structure": "a calculated one from the Alexandria database"}, "ground_state": {"method": "r²SCAN+rVV10", "program": "our DFT code", "energy_above_hull_meV_per_atom": 7, "magnetic_order": "none"}, "notes_on_the_results": {"notes": ["Part of Ce 5d lies far down, among the s bands, which pull its lower mark down to −8.6 eV, and can pull its centre too, which comes out at −2.12 eV, so neither is given as a value.", "Part of Th 6d lies far down, among the s bands, which pull its lower mark down to −8.9 eV, and can pull its centre too, which comes out at −2.29 eV, so neither is given as a value.", "The highest energy at which Ba 5p holds most of the states is −12.52 eV, and the next band begins 2.35 eV above that.", "These states are calculated without spin–orbit coupling, which would split Ba 5p, Ce 4f, Th 5f and Th 6d.", "The remaining notes are on the crystal's structure and ground state.", "At its size, the gap in r²SCAN+rVV10 is typically 20 to 40% too narrow, by our tests, and can be under half the real one.", "Its Ce comes out tetravalent, with no moment, which is doubtful in a compound without N, O, F or Cl: in our tests Ce was trivalent in all 30 such compounds that had a gap and a measured structure, though most of their formulas ask for that. So the real crystal, if it exists, may have moments on Ce, and then a narrower gap or none, whatever the method's usual error."]}, "run_times": {"this_property": ["Our DFT code, r²SCAN+rVV10 single point with density of states, 2 runs (16 atoms, 4×4×4 k-mesh, 8×8×8 k-mesh for the density of states): 66 to 99 s each on 16 vCPUs (Intel Xeon).", "Of these, the runs added for the analysis of the shells (methods run: r²SCAN+rVV10) used 18 vCPU-minutes.", "Of these, the runs added for the analysis of the band edges (methods run: r²SCAN+rVV10) used 26 vCPU-minutes.", "A calculation may also rest on runs that weren't added for it."]}}